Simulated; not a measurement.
{"formula": "Sr2LaZn2", "space_group": "P4/mbm", "property": "magnetic ground state among collinear orders", "method": {"name": "r²SCAN", "program": "dft", "known_error": "On metals with no moment on V to Ni or in an f shell in our tests, it told rightly whether a magnet has a net moment or is an antiferromagnet in 4 of 7, gave moments to 7 of 18 that have no magnetic order, and made weak magnets' moments several times too large. Its competing phases and elements may have used any of our builds. Put on one zero, their energies agreed within 0.13 meV per atom in nine of ten, but about one magnetic run in fifty ended in another state."}, "structure": {"cell": {"a": 7.827, "c": 5.311}, "sites": [["Sr", "4g", 0.1729, 0.6729, 0], ["La", "2b", 0, 0, 0.5], ["Zn", "4h", 0.3865, 0.8865, 0.5]], "relaxed_in": "r²SCAN", "starting_structure": "a calculated one from the Alexandria database"}, "values": {"magnetic_order": "none", "kind_of_order_is_decided_in_this_method": true, "net_moment_μB_per_formula_unit": 0.0}, "ground_state": {"method": "r²SCAN", "program": "dft", "energy_above_hull_meV_per_atom": 100}, "notes_on_the_results": {"notes": ["No lower state came from starting with parallel or opposed spins. The first, coarse run had moments, which died in the relaxation."]}}